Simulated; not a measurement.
{"title": "Ligand's decomposition on a metal, on bare Ir(111): first OMe is adsorbed alone; and in this step it breaks at its C–H bond", "sort": "ligand's decomposition on a metal", "process": "Steps of this sort occur in chemical vapour and atomic layer deposition. These molecules and this surface are one of many combinations that were calculated for comparison, and need not be a working process.", "equation": "OMe* → H₂C=O* + H*", "notation": "A star marks what is bound to the surface.", "surface": "bare Ir(111), carrying the product of MeOH → OMe* + H", "molecules": ["MeOH, methanol"], "series": [{"series": "on several surfaces: first OMe is adsorbed alone; and in this step it breaks at its C–H bond", "what_changes": "the surface", "here": "bare Ir(111)"}, {"series": "on bare Ir(111): first L is adsorbed alone; and in this step it breaks at its C–H bond", "what_changes": "the ligand L", "here": "OMe"}], "method": {"slab": "The slab was cut from the bulk crystal, with 4 atomic layers. The lowest 2 are held at the bulk's places. The cell has r²SCAN+rVV10's own lattice constants. For this record DFT relaxed all but the 32 held atoms of the slab's 69 (Ir₆₄CH₃O), in a periodic cell of 10.84 by 10.84 Å at 120° (1.02 nm²) that is 22.5 Å high.", "dft": "Plane-wave PAW DFT in our DFT code, with a cutoff of 570 eV (around which the plane waves fade out), a 3×3 mesh of k-points shifted from Γ by 0.5 and 0.5 of a step, Gaussian smearing of 0.2 eV and a dipole correction. Structures were converged on r²SCAN+rVV10's own forces, to 0.03 eV/Å unless a doubt says otherwise, by our optimiser, in which a learned potential only chooses the next point. Each energy is then a single point with a search for lower electronic states, magnetic ones included. The values in rev-vdW-DF2 and RPBE are such single points on r²SCAN+rVV10's structures, and not those methods' own minima or saddles. RPBE has no dispersion term, so can put a state that dispersion binds, as it does a large adsorbed molecule, far too high.", "search": "Paths were searched with the potential PET-MAD (PET-MAD-S 1.6, learned from r²SCAN without spin), with D3(BJ) added. From 9 choices of reacting atoms it relaxed 195 poses with the bonds half made, tried to climb from 7 of them to saddles, and drove the bonds from 20 other starts, and found 23 paths, repeats included. The choices were of these sorts: with the ligand's H brought to an Ir atom bonded to nine Ir; with the ligand's H brought to an Ir atom bonded to nine Ir and one O. A second learned potential made 135 further searches for saddles. 9 of the lowest paths were then tried in DFT. The record gives one that runs downhill from the gas if there is one, and otherwise the lowest, preferring those without side reactions. Each saddle has a negative curvature in DFT, and was followed down on both sides. A lower path, or another reaction altogether, may exist.", "zero_point_terms": "They are harmonic, from the vibrations of 7 atoms at and around the reacting bonds, with all the others held. Each is for r²SCAN+rVV10's own states, and needn't suit a method whose value is between others.", "warnings": "The optimiser's points go through the program's interface for dynamics, which can warn of a trajectory's energy whenever the search jumps to an unrelated structure. A real change of electronic state at a given structure shows against its single point, and is then listed as a doubt."}, "known_errors": ["This sort of step passed our check against measurements. Against 3 measured barriers to breaking a C–H bond of an alkyl or of formate, on Cu and Al, with zero-point terms added, r²SCAN+rVV10 was off by 0.17 eV on average (16% of their mean size), and too low in each. On the same structures the error was 0.20 eV (19%) in rev-vdW-DF2, 0.23 eV (22%) in RPBE. Of 2 differences over 0.3 eV between those cases, r²SCAN+rVV10 had the right sign in 2, and was off by 0.21 eV (30%) on average. One reference rests on a desorption peak with an assumed prefactor, and no other bond or metal was checked.", "In 97 random steps of this kind, searched with one potential, a second search with twice the tries found a path more than 0.1 eV lower, or one with no barrier, in 16, where barriers averaged 0.9 eV. Three slower ones hadn't ended, and neither search can find a mechanism that wasn't among its routes.", "On our structures, mostly of non-metals, VASP's single points repeated 133 of r²SCAN+rVV10's barriers to 0.008 eV on average (1% of their mean size), and 159 reaction energies to 0.012 eV (1%). A finer k-mesh moved such values by under 0.01 eV on average (under 1%), and by 0.17 eV at most.", "Energies are electronic ones, extrapolated to no smearing, with no zero-point, thermal or entropy terms and no spin–orbit coupling. They hold for this slab and coverage, and the slab's size wasn't varied for this case."], "reacting_bonds": {"site_and_mechanism": "with the ligand's H brought to an Ir atom bonded to nine Ir and one O (as the search began, since a pair that it drew together doesn't meet on the path)", "bonds_to_break": ["C65–H69"], "pairs_that_the_search_drew_together": ["H69–Ir52"], "bonds_free_to_break_or_stay": ["O66–Ir52", "O66–Ir64"]}, "outcome": "One saddle was found on the path.", "values": [{"quantity": "barrier", "definition": "The energy of the saddle less that of the surface before the step.", "eV": {"r²SCAN+rVV10": 0.25, "rev-vdW-DF2": 0.26, "RPBE": 0.28}, "agreement": "The slab's 2 methods with dispersion span 0.01 eV, or 4% of r²SCAN+rVV10's value.", "zero_point_term_to_add_eV": {"r²SCAN+rVV10": -0.16}}, {"quantity": "reverse barrier", "definition": "The energy of the saddle less that of the path's end.", "eV": {"r²SCAN+rVV10": 0.2, "rev-vdW-DF2": 0.2, "RPBE": 0.26}, "agreement": "The slab's 2 methods with dispersion span 0.00 eV, or 0% of r²SCAN+rVV10's value.", "zero_point_term_to_add_eV": {"r²SCAN+rVV10": -0.02}}, {"quantity": "reaction energy", "definition": "The energy of the path's end less that of the surface before the step. It's negative where the step releases energy. The product is the minimum in which this path ends, and may not be the lowest.", "eV": {"r²SCAN+rVV10": 0.05, "rev-vdW-DF2": 0.06, "RPBE": 0.01}, "agreement": "The slab's 2 methods with dispersion agree on the sign, and span 0.01 eV.", "zero_point_term_to_add_eV": {"r²SCAN+rVV10": -0.14}}, {"quantity": "reaction energy to the lowest product found", "definition": "The same equation's energy, to the lowest product of a separate search over sites and conformers, which a learned potential proposed and DFT relaxed. No path to that product was calculated. This case's series take this value. Its route or site, before it relaxed: with the ligand's H brought to an Ir atom bonded to nine Ir and one O. In it C65 is bonded to H67, H68, O66 and Ir52; O66 is bonded to C65, Ir63 and Ir64; H69 is bonded to Ir57, Ir56 and Ir53.", "eV": {"r²SCAN+rVV10": -0.32, "rev-vdW-DF2": -0.24, "RPBE": -0.07}, "agreement": "The slab's 2 methods with dispersion agree on the sign, and span 0.08 eV, or 25% of r²SCAN+rVV10's value. RPBE, without dispersion, has the same sign as r²SCAN+rVV10."}], "rate_constants": {"about": "log₁₀ of rates in s⁻¹ over one saddle at one site, by harmonic transition-state theory. Each takes its method's energies, and r²SCAN+rVV10's quantum vibrations of the atoms that the zero-point terms cover, with those under 50 cm⁻¹ raised to that. The spread is that of the methods with dispersion. It isn't the whole error, since tunnelling, other paths, anharmonic motion and the other atoms' entropy are left out. None is given where a barrier is too low for the theory, or from a molecule that the method binds by under 3kT. They haven't been checked against measurements, and aren't rates of growth or etching.", "tables": [{"of": "From the surface before the step over the saddle.", "rates": [{"celsius": 100, "log10_per_second": {"r²SCAN+rVV10": 11.1, "rev-vdW-DF2": 11.0, "RPBE": 10.8}, "spread_in_decades": 0.1}, {"celsius": 200, "log10_per_second": {"r²SCAN+rVV10": 11.4, "rev-vdW-DF2": 11.3, "RPBE": 11.2}, "spread_in_decades": 0.1}, {"celsius": 300, "log10_per_second": {"r²SCAN+rVV10": 11.6, "rev-vdW-DF2": 11.6, "RPBE": 11.4}, "spread_in_decades": 0.0}, {"celsius": 400, "log10_per_second": {"r²SCAN+rVV10": 11.8, "rev-vdW-DF2": 11.8, "RPBE": 11.6}, "spread_in_decades": 0.0}]}, {"of": "Backwards from the path's end over the saddle.", "rates": [{"celsius": 100, "log10_per_second": {"r²SCAN+rVV10": 9.7, "rev-vdW-DF2": 9.8, "RPBE": 8.9}, "spread_in_decades": 0.1}, {"celsius": 200, "log10_per_second": {"r²SCAN+rVV10": 10.2, "rev-vdW-DF2": 10.3, "RPBE": 9.6}, "spread_in_decades": 0.1}, {"celsius": 300, "log10_per_second": {"r²SCAN+rVV10": 10.6, "rev-vdW-DF2": 10.6, "RPBE": 10.0}, "spread_in_decades": 0.0}, {"celsius": 400, "log10_per_second": {"r²SCAN+rVV10": 10.8, "rev-vdW-DF2": 10.8, "RPBE": 10.3}, "spread_in_decades": 0.0}]}]}, "states": {"about": "All of these are r²SCAN+rVV10's, unless a key names another method. An atom's number is its place in the cell, and a bonded neighbour is any atom within about 1.3 times the sum of the covalent radii, which at a saddle can be a mere contact. Energies count from the surface before the step, with any arriving gas far away. An imaginary wavenumber is from DFT's curvature along a direction that the optimiser's model gave, so its size is a lower limit. Stiff vibrations are the harmonic ones above 1300 cm⁻¹, of the atoms around the reacting bonds alone. A d band's centre is taken from 10 eV below the Fermi level to 5 eV above. The dipole is the whole cell's, and is positive where its positive end is on top.", "in_order": [{"state": "the surface before the step", "is": "a minimum", "energy_eV": 0.0, "lengths_Å": {"C65–H69": 1.09, "H69–Ir52": 3.4, "O66–Ir52": 2.13, "O66–Ir64": 2.13}, "stiff_vibrations_per_cm": [1439, 1454, 1458, 2942, 3050, 3098], "bonded_neighbours_Å": {"Ir52": "O66 2.13, 9 Ir at 2.68 to 2.78", "Ir64": "O66 2.13, 9 Ir at 2.68 to 2.78", "C65": "H68 1.09, H69 1.09, H67 1.10, O66 1.43", "O66": "C65 1.43, Ir52 2.13, Ir64 2.13", "H69": "C65 1.09"}, "bader_charges_e": {"Ir52": 0.15, "Ir64": 0.15, "C65": 0.51, "O66": -1.0, "H69": 0.03}, "work_function_eV": 5.08, "d_band_centres_from_the_fermi_level_eV": {"Ir52": -2.49, "Ir64": -2.49}, "dipole_e_Å": 0.32}, {"state": "the path's start", "is": "a minimum", "energy_eV": 0.0, "lengths_Å": {"C65–H69": 1.11, "H69–Ir52": 3.65, "O66–Ir52": 3.42, "O66–Ir64": 1.95}}, {"state": "the saddle", "is": "a saddle", "energy_eV": 0.25, "lengths_Å": {"C65–H69": 1.68, "H69–Ir52": 3.17, "O66–Ir52": 3.29, "O66–Ir64": 2.09}, "imaginary_wavenumber_per_cm": 415, "stiff_vibrations_per_cm": [1375, 1515, 1789, 2917, 3057], "bonded_neighbours_Å": {"Ir52": "9 Ir at 2.66 to 2.75", "Ir64": "O66 2.09, 9 Ir at 2.71 to 2.75", "C65": "H68 1.10, H67 1.10, O66 1.26", "O66": "C65 1.26, Ir64 2.09", "H69": "Ir49 1.66"}, "bader_charges_e": {"Ir52": -0.06, "Ir64": 0.2, "C65": 0.87, "O66": -1.11, "H69": -0.11}, "work_function_eV": 5.01, "dipole_e_Å": 0.36, "other_bonds_since_the_reactants": "Ir49–H69 formed"}, {"state": "the path's end", "is": "a minimum", "energy_eV": 0.05, "lengths_Å": {"C65–H69": 2.79, "H69–Ir52": 3.21, "O66–Ir52": 3.51, "O66–Ir64": 2.13}, "stiff_vibrations_per_cm": [1473, 1651, 2164, 2936, 3075], "bonded_neighbours_Å": {"Ir52": "9 Ir at 2.66 to 2.75", "Ir64": "O66 2.13, 9 Ir at 2.71 to 2.75", "C65": "H68 1.10, H67 1.10, O66 1.22", "O66": "C65 1.22, Ir64 2.13", "H69": "Ir49 1.59"}, "bader_charges_e": {"Ir52": -0.07, "Ir64": 0.16, "C65": 0.98, "O66": -1.11, "H69": -0.1}, "work_function_eV": 4.63, "dipole_e_Å": 0.58, "other_bonds_since_the_reactants": "Ir49–H69 formed"}]}, "structures": {"about": "Positions in Å of the reacting groups and the atoms that hold them, with the vacuum along +z. The slab is periodic in its plane, so two bonded atoms may be printed a cell apart. The minima and saddles are r²SCAN+rVV10's.", "the path's start": "Ir49 0.01 6.29 12.57; Ir52 1.38 3.91 12.56; Ir64 -1.36 3.93 12.67; C65 -1.37 5.01 15.38; O66 -1.36 3.84 14.62; H67 -2.26 5.62 15.17; H68 -1.37 4.73 16.44; H69 -0.48 5.64 15.18", "the saddle": "Ir49 0.01 6.28 12.64; Ir52 1.38 3.90 12.56; Ir64 -1.37 3.91 12.65; C65 -1.08 5.22 15.19; O66 -1.09 4.05 14.71; H67 -1.89 5.93 14.97; H68 -0.50 5.39 16.10; H69 0.00 6.16 14.30", "the path's end": "Ir49 0.01 6.28 12.65; Ir52 1.38 3.90 12.57; Ir64 -1.37 3.90 12.65; C65 -1.78 4.69 15.53; O66 -1.35 3.83 14.78; H67 -2.26 5.60 15.16; H68 -1.68 4.53 16.61; H69 0.08 6.32 14.24"}, "run_times": ["search for the lowest product with the learned potential PET-MAD and D3(BJ), 2 runs (69 to 70 atoms): 148 to 300 s each on 16 vCPUs (AMD EPYC).", "first guesses at the step's saddles with the learned potential PET-MAD and D3(BJ), 2 runs (69 to 70 atoms): 244 to 281 s each on 16 vCPUs (AMD EPYC).", "relaxations with a learned potential, and not DFT, 2 runs (69 atoms): 15 to 20 s each on one shared H100.", "checks of the proposed structures with the learned potential PET-MAD and D3(BJ), 3 runs (69 to 70 atoms): 20 to 67 s each on 8 vCPUs (AMD EPYC, Intel Xeon).", "r²SCAN+rVV10 relaxation in our DFT code, with the learned potential PET-MAD choosing the steps, 10 runs (64 to 69 atoms): 104 to 678 s each on 16 vCPUs (AMD EPYC, Intel Xeon).", "r²SCAN+rVV10 single point in our DFT code, with a search for lower electronic states, 13 runs (64 to 69 atoms): 474 to 1,960 s each on 16 vCPUs (AMD EPYC, Intel Xeon, Intel Xeon 6975P-C).", "r²SCAN+rVV10 relaxation of a molecule in our DFT code, with the learned potential PET-MAD choosing the steps (6 atoms): 32 s on 8 vCPUs (Intel Xeon).", "r²SCAN+rVV10 single point of a molecule in our DFT code, with a search for lower electronic states (6 atoms): 53 s on 8 vCPUs (Intel Xeon).", "search for the step's paths with the learned potential PET-MAD and D3(BJ) (69 atoms): 2,432 s on 16 vCPUs (AMD EPYC).", "searches for saddles and their ends with a learned potential, and not DFT, 3 runs (69 atoms): 3 to 81 s each on one shared H100.", "turning groups about their bonds, with no energies: 2 s on 4 vCPUs (AMD EPYC).", "r²SCAN+rVV10 search for saddles and their ends in our DFT code, with the learned potential PET-MAD choosing the steps (69 atoms): 2,971 s on 16 vCPUs (AMD EPYC).", "rev-vdW-DF2 single point in our DFT code, with a search for lower electronic states, 2 runs (69 atoms): 335 to 421 s each on 16 vCPUs (AMD EPYC).", "RPBE single point in our DFT code, with a search for lower electronic states, 2 runs (69 atoms): 506 to 527 s each on 16 vCPUs (AMD EPYC).", "rev-vdW-DF2 single points on 2 structures in our DFT code, with a search for lower electronic states (69 atoms): 648 s on 16 vCPUs (AMD EPYC).", "RPBE single points on 2 structures in our DFT code, with a search for lower electronic states (69 atoms): 836 s on 16 vCPUs (AMD EPYC).", "r²SCAN+rVV10 force constants by finite differences in our DFT code, 3 runs (69 atoms): 1,288 to 2,544 s each on 16 vCPUs (AMD EPYC, Intel Xeon)."]}